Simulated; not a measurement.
{"series": "Ions by the loss of H from MH(OiPr)2, in the gas", "what_changes": "the central atom, M", "about": "These values are gathered from the members' own records, and the series may have further members that aren't given here. A pair of members is compared in the methods that have both. The methods disagree on it if two put it in opposite orders, each by more than any stated margin, and it's otherwise too close to tell if one is within that margin. Signs are counted likewise. A percentage is null where the mean size is within the margin. Agreement between methods doesn't show that they're right.", "quantities": [{"quantity": "the threshold at 0 K of dissociative attachment, with the electron on what is lost, in eV", "methods_and_checks": ["A threshold is the least energy that an electron has to bring for the parts at rest, with no barrier or resonance calculated, and a negative one means that the step gives out energy. Single points in PySCF, in a triple-zeta basis with diffuse functions (quadruple zeta for CCSD(T)), on ωB97X-D3(BJ) structures, with a shared spin–orbit shift and, unless the value is vertical, zero-point energy. A member may never have been made. Each ion has the lowest form that any start reached. Other isomers weren't searched for, and may lie lower. Thresholds of attachment aren't checked against measurements."], "members": [{"member": "e⁻ + ScH(OiPr)2 → Sc(OiPr)2 + H⁻", "ωB97M-V": 2.36, "PBE0-D3(BJ)": 2.32, "r²SCAN-D4": 2.26, "B2GP-PLYP-D3(BJ)": 2.49}, {"member": "e⁻ + YH(OiPr)2 → Y(OiPr)2 + H⁻", "ωB97M-V": 2.27, "PBE0-D3(BJ)": 2.15, "r²SCAN-D4": 2.1, "B2GP-PLYP-D3(BJ)": 2.28}, {"member": "e⁻ + LaH(OiPr)2 → La(OiPr)2 + H⁻", "ωB97M-V": 2.12, "PBE0-D3(BJ)": 2.05, "r²SCAN-D4": 1.98, "B2GP-PLYP-D3(BJ)": 2.13}, {"member": "e⁻ + AsH(OiPr)2 → As(OiPr)2 + H⁻", "ωB97M-V": 2.12, "PBE0-D3(BJ)": 2.21, "r²SCAN-D4": 2.13, "B2GP-PLYP-D3(BJ)": 2.31, "CCSD(T)": 2.21}], "agreement": {"margin": 0.05, "all methods": {"on_each_member's_sign": {"agree": 4, "disagree": 0}, "on_each_pair's_order": {"agree": 4, "disagree": 1, "too_close_to_tell": 1}}, "PBE0-D3(BJ) against ωB97M-V": {"on_each_member's_sign": {"agree": 4, "disagree": 0}, "on_each_pair's_order": {"agree": 4, "disagree": 1, "too_close_to_tell": 1}, "mean_difference": -0.035, "mean_absolute_difference_as_percent_of_the_mean_size": 3.6, "mean_absolute_difference_in_changes_between_members_as_percent_of_their_mean_size": 75.9}, "r²SCAN-D4 against ωB97M-V": {"on_each_member's_sign": {"agree": 4, "disagree": 0}, "on_each_pair's_order": {"agree": 4, "disagree": 0, "too_close_to_tell": 2}, "mean_difference": -0.1, "mean_absolute_difference_as_percent_of_the_mean_size": 4.7, "mean_absolute_difference_in_changes_between_members_as_percent_of_their_mean_size": 66.7}, "B2GP-PLYP-D3(BJ) against ωB97M-V": {"on_each_member's_sign": {"agree": 4, "disagree": 0}, "on_each_pair's_order": {"agree": 4, "disagree": 0, "too_close_to_tell": 2}, "mean_difference": 0.085, "mean_absolute_difference_as_percent_of_the_mean_size": 3.8, "mean_absolute_difference_in_changes_between_members_as_percent_of_their_mean_size": 75.9}}}, {"quantity": "the threshold at 0 K of dissociative ionisation, in eV", "methods_and_checks": ["A threshold is the least energy that an electron has to bring for the parts at rest, with no barrier or resonance calculated, and a negative one means that the step gives out energy. Single points in PySCF, in a triple-zeta basis with diffuse functions (quadruple zeta for CCSD(T)), on ωB97X-D3(BJ) structures, with a shared spin–orbit shift and, unless the value is vertical, zero-point energy. A member may never have been made. Each ion has the lowest form that any start reached. Other isomers weren't searched for, and may lie lower. The check that follows covers only the members that are marked as within it. On 16 measured thresholds of dissociative ionisation (of halomethanes, three hydrides and three carbonyls), ωB97M-V is off by a mean of 0.25 eV (2.1%), which passes the limit of 3% that was set beforehand, as do its trends."], "members": [{"member": "e⁻ + ScH(OiPr)2 → Sc(OiPr)2⁺ + H + 2 e⁻", "ωB97M-V": 8.64, "PBE0-D3(BJ)": 8.43, "r²SCAN-D4": 8.38, "B2GP-PLYP-D3(BJ)": 8.52}, {"member": "e⁻ + YH(OiPr)2 → Y(OiPr)2⁺ + H + 2 e⁻", "ωB97M-V": 8.31, "PBE0-D3(BJ)": 8.07, "r²SCAN-D4": 8.07, "B2GP-PLYP-D3(BJ)": 8.13}, {"member": "e⁻ + LaH(OiPr)2 → La(OiPr)2⁺ + H + 2 e⁻", "ωB97M-V": 7.52, "PBE0-D3(BJ)": 7.36, "r²SCAN-D4": 7.36, "B2GP-PLYP-D3(BJ)": 7.36}, {"member": "e⁻ + AsH(OiPr)2 → As(OiPr)2⁺ + H + 2 e⁻", "ωB97M-V": 9.46, "PBE0-D3(BJ)": 9.4, "r²SCAN-D4": 9.36, "B2GP-PLYP-D3(BJ)": 9.32, "CCSD(T)": 9.5}], "agreement": {"margin": 0.05, "all methods": {"on_each_member's_sign": {"agree": 4, "disagree": 0}, "on_each_pair's_order": {"agree": 6, "disagree": 0}}, "PBE0-D3(BJ) against ωB97M-V": {"on_each_member's_sign": {"agree": 4, "disagree": 0}, "on_each_pair's_order": {"agree": 6, "disagree": 0}, "mean_difference": -0.168, "mean_absolute_difference_as_percent_of_the_mean_size": 2.0, "mean_absolute_difference_in_changes_between_members_as_percent_of_their_mean_size": 9.6}, "r²SCAN-D4 against ωB97M-V": {"on_each_member's_sign": {"agree": 4, "disagree": 0}, "on_each_pair's_order": {"agree": 6, "disagree": 0}, "mean_difference": -0.19, "mean_absolute_difference_as_percent_of_the_mean_size": 2.2, "mean_absolute_difference_in_changes_between_members_as_percent_of_their_mean_size": 9.1}, "B2GP-PLYP-D3(BJ) against ωB97M-V": {"on_each_member's_sign": {"agree": 4, "disagree": 0}, "on_each_pair's_order": {"agree": 6, "disagree": 0}, "mean_difference": -0.15, "mean_absolute_difference_as_percent_of_the_mean_size": 1.8, "mean_absolute_difference_in_changes_between_members_as_percent_of_their_mean_size": 3.3}}}, {"quantity": "the threshold at 0 K of dissociative attachment, with the electron on what remains, in eV", "methods_and_checks": ["A threshold is the least energy that an electron has to bring for the parts at rest, with no barrier or resonance calculated, and a negative one means that the step gives out energy. Single points in PySCF, in a triple-zeta basis with diffuse functions (quadruple zeta for CCSD(T)), on ωB97X-D3(BJ) structures, with a shared spin–orbit shift and, unless the value is vertical, zero-point energy. A member may never have been made. Each ion has the lowest form that any start reached. Other isomers weren't searched for, and may lie lower. Thresholds of attachment aren't checked against measurements."], "members": [{"member": "e⁻ + ScH(OiPr)2 → Sc(OiPr)2⁻ + H", "ωB97M-V": 2.43, "PBE0-D3(BJ)": 2.33, "r²SCAN-D4": 2.43, "B2GP-PLYP-D3(BJ)": 2.36}, {"member": "e⁻ + YH(OiPr)2 → Y(OiPr)2⁻ + H", "ωB97M-V": 2.21, "PBE0-D3(BJ)": 2.03, "r²SCAN-D4": 2.14, "B2GP-PLYP-D3(BJ)": 2.03}, {"member": "e⁻ + LaH(OiPr)2 → La(OiPr)2⁻ + H", "ωB97M-V": 2.21, "PBE0-D3(BJ)": 2.06, "r²SCAN-D4": 2.18, "B2GP-PLYP-D3(BJ)": 2.0}, {"member": "e⁻ + AsH(OiPr)2 → As(OiPr)2⁻ + H", "ωB97M-V": 1.85, "PBE0-D3(BJ)": 1.86, "r²SCAN-D4": 1.88, "B2GP-PLYP-D3(BJ)": 1.87, "CCSD(T)": 1.87}], "agreement": {"margin": 0.05, "all methods": {"on_each_member's_sign": {"agree": 4, "disagree": 0}, "on_each_pair's_order": {"agree": 5, "disagree": 0, "too_close_to_tell": 1}}, "PBE0-D3(BJ) against ωB97M-V": {"on_each_member's_sign": {"agree": 4, "disagree": 0}, "on_each_pair's_order": {"agree": 5, "disagree": 0, "too_close_to_tell": 1}, "mean_difference": -0.105, "mean_absolute_difference_as_percent_of_the_mean_size": 5.1, "mean_absolute_difference_in_changes_between_members_as_percent_of_their_mean_size": 35.6}, "r²SCAN-D4 against ωB97M-V": {"on_each_member's_sign": {"agree": 4, "disagree": 0}, "on_each_pair's_order": {"agree": 5, "disagree": 0, "too_close_to_tell": 1}, "mean_difference": -0.0175, "mean_absolute_difference_as_percent_of_the_mean_size": 1.5, "mean_absolute_difference_in_changes_between_members_as_percent_of_their_mean_size": 19.0}, "B2GP-PLYP-D3(BJ) against ωB97M-V": {"on_each_member's_sign": {"agree": 4, "disagree": 0}, "on_each_pair's_order": {"agree": 5, "disagree": 0, "too_close_to_tell": 1}, "mean_difference": -0.11, "mean_absolute_difference_as_percent_of_the_mean_size": 5.5, "mean_absolute_difference_in_changes_between_members_as_percent_of_their_mean_size": 46.0}}}]}